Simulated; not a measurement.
{"formula": "CuAlS2", "space_group": "I-42d", "property": "the elastic constants, and the bulk, shear and Young's moduli", "method": {"name": "small strains, starting from the crystal as relaxed in r²SCAN", "program": "VASP 6.6.1", "run_in": "r²SCAN", "as_run": ["VASP strained the relaxed crystal, in r²SCAN."], "in_general": "The cell is strained slightly along each independent direction, its atoms are relaxed, and the elastic constants are read from the stresses, in the ground state's own method and magnetic order. The moduli are Hill's means for a dense polycrystal at 0 K. They say how a perfect crystal gives at first, and nothing of when it yields or breaks. Our DFT code, VASP or ABINIT gives the forces and stresses, and our own scripts fit the constants to them. Outside our DFT code they also relax the atoms, and they correct VASP's stress for its cutoff."}, "notes": ["VASP strained the relaxed crystal, in r²SCAN."], "values": {"bulk_modulus_in_GPa": 88, "shear_modulus_in_GPa": 39, "Young's_modulus_in_GPa": 101}, "structure": {"cell": {"a": 5.291, "c": 10.473}, "sites": [["Cu", "4a", 0, 0, 0], ["Al", "4b", 0, 0, 0.5], ["S", "8d", 0.2572, 0.25, 0.125]], "relaxed_in": "r²SCAN", "starting_structure": "a measured one from the Crystallography Open Database"}, "notes_on_the_results": {"notes": ["Elastic constants in GPa (atoms relaxed under strains of about 1%, x along a and y in the plane of a and b): C₁₁ = 119, C₁₂ = 69.9, C₁₃ = 73.4, C₃₃ = 124, C₄₄ = 53.4, C₆₆ = 52.7.", "A polycrystal, by Hill's mean: bulk modulus 88.2 GPa, shear modulus 38.7 GPa, Young's modulus 101 GPa, Poisson's ratio 0.31."]}, "run_times": {"this_calculation": ["The learned potential PET-OMat, finite-difference Hessian to precondition DFT's relaxation, 4 runs (8 atoms): 7 to 8 s each on 4 vCPUs (AMD EPYC), summing to 29 s.", "VASP, r²SCAN relaxation in a fixed cell for the elastic constants, 4 runs (8 atoms, 147 k-points): from 91 s (2 steps) to 2.5 min (3 steps) on 16 vCPUs, summing to 7.7 min.", "Together these used 2.1 vCPU-hours."]}}